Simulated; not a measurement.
{"formula": "K3DyHo2O6", "space_group": "C2/m", "property": "refractive index and optical absorption", "method": {"name": "r²SCAN by independent particles, moved to HSE06's gap, without excitons, local fields, phonons or spin–orbit coupling", "program": "our DFT code", "known_error": "We have no test with 4f electrons held in the core, and in our tests on 54 other crystals with direct gaps over 1.2 eV, it missed the refractive index measured below the gap by 3% on average."}, "notes": ["The 4f electrons of Dy and Ho are held in the core, so every transition from or to them is missing, and the real crystal can absorb light below these onsets.", "Coordinates of k are in the reciprocal axes of the conventional cell.", "The remaining notes are on the crystal's structure and ground state.", "Dy and Ho are calculated as trivalent, with their 4f electrons held in the core, so those moments and levels are left out. Their PAW files are pslibrary's, regenerated with an added f projector that was set by agreement with VASP.", "The gap in r²SCAN is usually too narrow, but the 4f levels that are left out, above all Pr's and Tb's, can really lie inside a wide gap, and make the real one narrower still."], "values": {"refractive_index_at_long_wavelengths": 1.8, "electronic_permittivity": 3.25, "refractive_index_at_589_nm": 1.83, "refractive_index_at_589_nm_by_polarisation": {"perpendicular to the ab plane": 1.78, "along b": 1.86, "along a": 1.86}, "birefringence_at_long_wavelengths": 0.071, "birefringence_at_589_nm": 0.076, "abbe_number": 43, "onset_of_direct_absorption_at_1_per_μm_eV": 5.76, "onset_above_band_gap_eV": 0.19, "onset_of_direct_absorption_at_10_per_μm_eV": 5.89, "direct_absorption_at_589_nm_per_μm": 0, "efficiency_of_an_ideal_solar_cell_0.5_μm_thick_by_direct_absorption_percent": 0.0}, "structure": {"cell": {"a": 5.954, "b": 10.312, "c": 6.5, "beta": 107.78}, "sites": [["K", "2a", 0, 0, 0], ["K", "4g", 0, 0.3332, 0], ["Dy", "2d", 0, 0.5, 0.5], ["Ho", "4h", 0, 0.1667, 0.5], ["O", "4i", 0.227, 0, 0.6857], ["O", "8j", 0.2293, 0.3326, 0.6856]], "relaxed_in": "r²SCAN", "starting_structure": "a calculated one from the Alexandria database"}, "ground_state": {"method": "r²SCAN", "program": "our DFT code", "energy_above_hull_meV_per_atom": 0, "magnetic_order_without_4f_moments": "none"}, "notes_on_the_results": {"notes": ["Every transition is moved up by 1.02 eV, which makes the least direct gap 5.67 eV, as in HSE06. The band gap in HSE06 is 5.57 eV, and without phonons nothing is absorbed between the two.", "The transition across r²SCAN's least direct gap, at a point near k = (0.51, 0.42, −0.5), is forbidden or nearly so: its Kane energy 2|p|²/m is under 0.01 eV. The first transition at that point whose mean Kane energy is 1 eV or more lies 0.15 eV higher.", "Up to 13 eV, the mean ε₂, smoothed by 0.1 eV, has 5 peaks, of which the lowest in energy and the most prominent are 2.9 at 7.0 eV, 2.9 at 8.2 eV, 4.1 at 10.2 eV and 4.0 at 11.8 eV.", "The onsets share the error of HSE06's gap. In our tests on crystals other than halides to which it gave 4 to 6 eV, HSE06 missed 14 measured band gaps by 0.4 eV on average, nearly always too narrow, and 28 edges of absorption by as much, either way."]}, "run_times": {"this_property": ["Our DFT code, HSE06 single point with band energies (12 atoms, 30 k-points, bands at 7 k-points): 68 s on 16 vCPUs (Intel Xeon).", "Our DFT code, r²SCAN single point with independent-particle optics (12 atoms, 100 k-points, 103 bands, k·p interpolation between the k-points): 45 s on 4 vCPUs (Intel Xeon).", "Our DFT code, r²SCAN single point with independent-particle optics (12 atoms, 100 k-points, 1 k-point for the optics, 40 empty bands): 21 s on 4 vCPUs (Intel Xeon).", "Together these used 23 vCPU-minutes."]}}